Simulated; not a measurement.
{"formula": "C13H13ClN2OS", "space_group": "P-1", "property": "spin–orbit splittings at the band edges", "method": {"name": "r²SCAN with spin–orbit coupling", "program": "dft", "known_error": "In our tests on 11 semiconductors with no atom heavier than tellurium, r²SCAN's split-off energies were typically 5% under the measured ones (in Carrier and Wei, arXiv:cond-mat/0403409), while its gaps are usually too narrow, and its spin splittings have had only one test against measurement (Sakano et al., arXiv:1205.3005)."}, "notes": ["The bands, and so the gap, were made self-consistent with spin–orbit coupling, with no atom moved.", "The crystal has an inversion, which with time reversal keeps every level twofold, so no band's spins are split.", "Coordinates of k are in the reciprocal axes of the conventional cell.", "The remaining notes are on the crystal's structure and ground state.", "In a crystal of molecules, the gap in r²SCAN+rVV10 was typically 35 to 45% narrower than by G₀W₀ in our tests."], "structure": {"cell": {"a": 7.221, "b": 8.055, "c": 12.473, "alpha": 73.33, "beta": 88.93, "gamma": 70.34}, "sites": [["C", "2i", -0.007, 0.112, 0.111], ["C", "2i", 0.0723, 0.982, 0.2141], ["C", "2i", 0.1174, 0.1797, 0.0391], ["C", "2i", 0.1903, 0.6281, 0.6933], ["C", "2i", 0.2741, 0.9173, 0.2452], ["C", "2i", 0.3486, 0.4879, 0.3168], ["C", "2i", 0.3191, 0.1181, 0.0684], ["C", "2i", 0.3194, 0.2262, 0.5828], ["C", "2i", 0.3264, 0.4663, 0.6622], ["C", "2i", 0.3591, 0.7699, 0.3568], ["C", "2i", 0.4225, 0.3214, 0.2754], ["C", "2i", 0.3965, 0.9858, 0.1709], ["C", "2i", 0.4727, 0.5864, 0.3377], ["H", "2i", 0.0234, 0.0708, 0.7285], ["H", "2i", 0.039, 0.6312, 0.6872], ["H", "2i", 0.1635, 0.84, 0.914], ["H", "2i", 0.0816, 0.4008, 0.6337], ["H", "2i", 0.229, 0.6206, 0.779], ["H", "2i", 0.2363, 0.7562, 0.4068], ["H", "2i", 0.1956, 0.7585, 0.6379], ["H", "2i", 0.2985, 0.2781, 0.2648], ["H", "2i", 0.4162, 0.9245, 0.4559], ["H", "2i", 0.4137, 0.1725, 0.0111], ["H", "2i", 0.4844, 0.3545, 0.1946], ["H", "2i", 0.4454, 0.0627, 0.8071], ["H", "2i", 0.538, 0.2063, 0.3333], ["O", "2i", 0.171, 0.5472, 0.3313], ["N", "2i", 0.2311, 0.3633, 0.6306], ["N", "2i", 0.4863, 0.8225, 0.4202], ["S", "2i", 0.1824, 0.1316, 0.5289], ["Cl", "2i", 0.0204, 0.3402, 0.9096]], "relaxed_in": "r²SCAN+rVV10", "starting_structure": "a measured one from the Crystallography Open Database"}, "values": {"r²SCAN_gap_without_the_coupling_eV": 2.75, "r²SCAN_gap_with_the_coupling_eV": 2.75, "valence_top_at": "near k = (0.25, 0.46, 0.58)", "conduction_bottom_at": "near k = (0.33, −0.04, 0.21)", "valence_spin_splitting_meV": 0, "valence_spin_splitting_coefficient_α_eV_Å": 0, "conduction_spin_splitting_meV": 0, "conduction_spin_splitting_coefficient_α_eV_Å": 0}, "ground_state": {"method": "r²SCAN+rVV10", "program": "dft", "energy_above_hull_meV_per_atom": 219, "magnetic_order": "none"}, "notes_on_the_results": {"notes": ["Without the coupling, neither edge is a threefold level that lies clear of the other bands, so no split-off energy is given.", "The remaining notes are on the crystal's structure and ground state.", "Its volume ends 7% smaller than in the measured structure from which it began. The calculation leaves out thermal and zero-point expansion."]}, "run_times": {"this_property": ["r²SCAN single point, 2 runs (62 atoms): 6 s (18 k-points) and 20 s (75 k-points) on 16 vCPUs (AMD EPYC).", "r²SCAN single point with band energies, 3 runs (62 atoms, 18 k-points): from 13 s (bands at 30 k-points) to 24 s (bands at 96 k-points) on 16 vCPUs, summing to 58 s.", "r²SCAN+SOC single point with band energies (62 atoms, 18 k-points, with a search for the band edges over many further k-points): 26 s on 16 vCPUs (AMD EPYC).", "Together these used 29 vCPU-minutes."]}}